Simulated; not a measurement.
{"series": "Ions by the loss of Cp from MCp(OH2), in the gas", "what_changes": "the central atom, M", "about": "These values are gathered from the members' own records, and the series may have further members that aren't given here. A pair of members is compared in the methods that have both. The methods disagree on it if two put it in opposite orders, each by more than any stated margin, and it's otherwise too close to tell if one is within that margin. Signs are counted likewise. A percentage is null where the mean size is within the margin. Agreement between methods doesn't show that they're right.", "quantities": [{"quantity": "the threshold at 0 K of dissociative attachment, with the electron on what is lost, in eV"}, {"quantity": "the threshold at 0 K of dissociative ionisation, in eV", "methods_and_checks": ["A threshold is the least energy that an electron has to bring for the parts at rest, with no barrier or resonance calculated, and a negative one means that the step gives out energy. Single points in PySCF, in a triple-zeta basis with diffuse functions (quadruple zeta for CCSD(T)), on ωB97X-D3(BJ) structures, with a shared spin–orbit shift and, unless the value is vertical, zero-point energy. A member may never have been made. Each ion has the lowest form that any start reached. Other isomers weren't searched for, and may lie lower. The check that follows covers only the members that are marked as within it. On 16 measured thresholds of dissociative ionisation (of halomethanes, three hydrides and three carbonyls), ωB97M-V is off by a mean of 0.25 eV (2.1%), which passes the limit of 3% that was set beforehand, as do its trends."], "members": [{"member": "e⁻ + CoCp(OH2) → Co(OH2)⁺ + Cp + 2 e⁻", "note": "ωB97M-V is 0.62 eV from CCSD(T) for this value, so the main value is unsure. CCSD(T) is unsure, since its triples move it by 0.66 eV for this value. Its own record has more doubts.", "ωB97M-V": 9.42, "PBE0-D3(BJ)": 9.52, "r²SCAN-D4": 9.88, "B2GP-PLYP-D3(BJ)": 9.55, "CCSD(T)": 10.04}, {"member": "e⁻ + RhCp(OH2) → Rh(OH2)⁺ + Cp + 2 e⁻", "note": "ωB97M-V is 0.41 eV from CCSD(T) for this value, so the main value is unsure. CCSD(T) is unsure, since its triples move it by 0.65 eV for this value. Its own record has more doubts.", "ωB97M-V": 9.48, "PBE0-D3(BJ)": 9.62, "r²SCAN-D4": 9.89, "B2GP-PLYP-D3(BJ)": 9.72, "CCSD(T)": 9.9}, {"member": "e⁻ + IrCp(OH2) → Ir(OH2)⁺ + Cp + 2 e⁻", "note": "The methods disagree on the spin of IrCp(OH2): the singlet is lower in B2GP-PLYP-D3(BJ), by up to 0.04 eV. The relaxed IrCp(OH2) is taken as the triplet in every method. ωB97M-V is 0.40 eV from CCSD(T) for this value, so the main value is unsure. Its own record has more doubts.", "ωB97M-V": 10.52, "PBE0-D3(BJ)": 10.76, "r²SCAN-D4": 11.03, "B2GP-PLYP-D3(BJ)": 10.93, "CCSD(T)": 10.91}, {"member": "e⁻ + CuCp(OH2) → Cu(OH2)⁺ + Cp + 2 e⁻", "note": "ωB97M-V is 0.37 eV from CCSD(T) for this value, so the main value is unsure.", "ωB97M-V": 9.15, "PBE0-D3(BJ)": 9.18, "r²SCAN-D4": 9.51, "B2GP-PLYP-D3(BJ)": 9.28, "CCSD(T)": 9.52}], "agreement": {"margin": 0.05, "all methods": {"on_each_member's_sign": {"agree": 4, "disagree": 0}, "on_each_pair's_order": {"agree": 5, "disagree": 1}}, "PBE0-D3(BJ) against ωB97M-V": {"on_each_member's_sign": {"agree": 4, "disagree": 0}, "on_each_pair's_order": {"agree": 6, "disagree": 0}, "mean_difference": 0.127, "mean_absolute_difference_as_percent_of_the_mean_size": 1.3, "mean_absolute_difference_in_changes_between_members_as_percent_of_their_mean_size": 16.1}, "r²SCAN-D4 against ωB97M-V": {"on_each_member's_sign": {"agree": 4, "disagree": 0}, "on_each_pair's_order": {"agree": 5, "disagree": 0, "too_close_to_tell": 1}, "mean_difference": 0.435, "mean_absolute_difference_as_percent_of_the_mean_size": 4.5, "mean_absolute_difference_in_changes_between_members_as_percent_of_their_mean_size": 12.0}, "B2GP-PLYP-D3(BJ) against ωB97M-V": {"on_each_member's_sign": {"agree": 4, "disagree": 0}, "on_each_pair's_order": {"agree": 6, "disagree": 0}, "mean_difference": 0.228, "mean_absolute_difference_as_percent_of_the_mean_size": 2.4, "mean_absolute_difference_in_changes_between_members_as_percent_of_their_mean_size": 22.8}, "CCSD(T) against ωB97M-V": {"on_each_member's_sign": {"agree": 4, "disagree": 0}, "on_each_pair's_order": {"agree": 5, "disagree": 1}, "mean_difference": 0.45, "mean_absolute_difference_as_percent_of_the_mean_size": 4.7, "mean_absolute_difference_in_changes_between_members_as_percent_of_their_mean_size": 18.7}}}, {"quantity": "the threshold at 0 K of dissociative attachment, with the electron on what remains, in eV"}]}